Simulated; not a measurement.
{"formula": "AgTeS2", "space_group": "Pmn2_1", "property": "lattice thermal conductivity", "of": {"temperature_K": 300}, "method": {"name": "harmonic phonons by finite displacements in r²SCAN+rVV10", "program": "Our DFT code for the forces and phonopy 4.13 for the interpolation, with our own scripts for the force constants and sums", "known_error": "In our tests of r²SCAN, 11 of 136 crystals with a measured structure had an imaginary mode, and in 7 crystals whose lowest mode was at 20i to 73i cm⁻¹, VASP's lay within 9 cm⁻¹ of it."}, "notes": ["The electrons are smeared by 0.15 eV, which weakens any anomaly that comes from the Fermi surface.", "In a metal an imaginary mode can depend on the functional: in our test on a compound without moments, one of about 70i cm⁻¹ in r²SCAN was a real 75 in PBEsol.", "The k-points can move a metal's low modes far: in our tests a denser mesh raised one by half in one metal, and made a large imaginary one real in another.", "Wavevectors q are in the reciprocal axes of the conventional cell.", "The values leave out spin–orbit coupling."], "caution": "Some of these results are doubtful; see the notes after them.", "values": {"conductivity_W_per_m_K": null}, "structure": {"cell": {"a": 3.591, "b": 7.467, "c": 7.155}, "sites": [["Ag", "2a", 0, 0.1851, 0], ["Te", "2a", 0, 0.7181, 0.0202], ["S", "2a", 0, 0.4564, 0.1948], ["S", "2a", 0, 0.9309, 0.2674]], "relaxed_in": "r²SCAN+rVV10", "starting_structure": "a calculated one from the Alexandria database"}, "ground_state": {"method": "r²SCAN+rVV10", "program": "our DFT code", "energy_above_hull_meV_per_atom": 54, "magnetic_order": "none"}, "notes_on_the_results": {"notes": ["No conductivity was calculated, since the Boltzmann equation needs every phonon to be real.", "The imaginary modes weren't calculated again with more k-points, although too few can make one where the bands are steep.", "There are imaginary modes at 4 of the 8 wavevectors that were calculated. The lowest calculated mode is 77i cm⁻¹ at q = (1/2, 0, 1/2). It has 93% of its kinetic energy on Te, and moves the atoms mostly along a. Te moves furthest. So the crystal, as calculated, would distort at 0 K, unless zero-point motion prevents it. Heat can make such a structure stable, which harmonic phonons can't show."]}, "run_times": {"this_property": ["Our DFT code, r²SCAN+rVV10 single point, 65 runs: from 11 s (8 atoms, 512 k-points) to 62 s (16 atoms, 256 k-points) on 16 vCPUs, summing to 31 min.", "phonopy, phonon spectrum and thermal properties from given force constants (8 atoms): 1 s on 4 vCPUs (Intel Xeon).", "phonopy, phonon density of states from given force constants (8 atoms): 1 s on 4 vCPUs (Intel Xeon).", "Together these used 8.4 vCPU-hours."]}}